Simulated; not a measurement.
{"series": "on α-cristobalite SiO₂(101) with 4.9 single silanols per nm²: first NiL₂ binds at O–H and loses L as HL; and in this step N₂H₄ replaces the grafted group's L with NHNH₂, releasing HL", "what_changes": "the ligand L", "about": "These values are gathered from the members' own records, and the series may have further members that aren't given here. A pair of members is compared in the methods that have both. The methods disagree on it if two put it in opposite orders, each by more than any stated margin, and it's otherwise too close to tell if one is within that margin. Signs are counted likewise. A percentage is null where the mean size is within the margin. Agreement between methods doesn't show that they're right.", "quantities": [{"quantity": "the barrier from the lowest earlier minimum on the surface to the saddle, in eV", "methods_and_checks": ["Plane-wave PAW DFT on slabs in the DFT code, with no zero-point terms. A learned potential proposed the structures, r²SCAN+rVV10 converged them, and any other method is a single point on those. This sort of step missed our check against measurements. Against 4 measured apparent activation energies, of silanes with silica's OH and of water with Al–CH₃, with zero-point terms added, r²SCAN+rVV10 was off by 0.27 eV on average (31% of their mean size), and too low in 2. On the same structures the error was 0.26 eV (30%) in HSE06-D3(BJ), 0.28 eV (33%) in rev-vdW-DF2, 0.48 eV (56%) in RPBE. Of 5 differences over 0.3 eV between those cases, r²SCAN+rVV10 had the right sign in 3, and was off by 0.45 eV (55%) on average. One reference was measured in supercritical CO₂, and one is our slope through two measured rates. No barrier of a metal precursor, or on a nitride, was checked. As a rough test of energies, one molecule's ligand exchanges in r²SCAN+rVV10 released this share of a whole cycle's measured heat, which includes the film's condensation: 72% for Al₂O₃. RPBE has no dispersion term, so can put a state that dispersion binds, as it does a large adsorbed molecule, far too high. The methods' agreement is therefore also counted without it."], "members": [{"member": "Cp", "note": "Its own record lists a doubt.", "r²SCAN+rVV10": 1.6, "HSE06-D3(BJ)": 1.69, "rev-vdW-DF2": 1.74, "RPBE": 1.75, "ωB97M-V": 1.9}, {"member": "acac", "note": "Its own record lists a doubt.", "r²SCAN+rVV10": 1.28, "HSE06-D3(BJ)": 1.2, "rev-vdW-DF2": 1.24, "RPBE": 1.18, "ωB97M-V": 1.36}, {"member": "iPr-amd", "note": "Its own record lists a doubt. Its path was built on a form of the surface that lies above the prepared one, by 0.19 eV in r²SCAN+rVV10. Its path starts with a bond already parted, so its barrier may be only a later part's. Its largest rise ends at a product far above its lowest.", "r²SCAN+rVV10": 0.95, "HSE06-D3(BJ)": 0.95, "rev-vdW-DF2": 0.82, "RPBE": 0.56, "ωB97M-V": 1.14}], "agreement": {"margin": 0.03, "all methods but RPBE": {"on_each_member's_sign": {"agree": 3, "disagree": 0}, "on_each_pair's_order": {"agree": 3, "disagree": 0}}, "all methods": {"on_each_member's_sign": {"agree": 3, "disagree": 0}, "on_each_pair's_order": {"agree": 3, "disagree": 0}}, "HSE06-D3(BJ) against r²SCAN+rVV10": {"on_each_member's_sign": {"agree": 3, "disagree": 0}, "on_each_pair's_order": {"agree": 3, "disagree": 0}, "mean_difference": 0.00333, "mean_absolute_difference_as_percent_of_the_mean_size": 4.4, "mean_absolute_difference_in_changes_between_members_as_percent_of_their_mean_size": 26.2}, "rev-vdW-DF2 against r²SCAN+rVV10": {"on_each_member's_sign": {"agree": 3, "disagree": 0}, "on_each_pair's_order": {"agree": 3, "disagree": 0}, "mean_difference": -0.01, "mean_absolute_difference_as_percent_of_the_mean_size": 8.1, "mean_absolute_difference_in_changes_between_members_as_percent_of_their_mean_size": 41.5}, "ωB97M-V against r²SCAN+rVV10": {"on_each_member's_sign": {"agree": 3, "disagree": 0}, "on_each_pair's_order": {"agree": 3, "disagree": 0}, "mean_difference": 0.19, "mean_absolute_difference_as_percent_of_the_mean_size": 14.9, "mean_absolute_difference_in_changes_between_members_as_percent_of_their_mean_size": 33.8}, "RPBE against r²SCAN+rVV10": {"on_each_member's_sign": {"agree": 3, "disagree": 0}, "on_each_pair's_order": {"agree": 3, "disagree": 0}, "mean_difference": -0.113, "mean_absolute_difference_as_percent_of_the_mean_size": 16.7, "mean_absolute_difference_in_changes_between_members_as_percent_of_their_mean_size": 83.1}}}, {"quantity": "the largest rise on the whole way from the reactants to the products, any desorption included, in eV", "methods_and_checks": ["Plane-wave PAW DFT on slabs in the DFT code, with no zero-point terms. A learned potential proposed the structures, r²SCAN+rVV10 converged them, and any other method is a single point on those. This sort of step missed our check against measurements. Against 4 measured apparent activation energies, of silanes with silica's OH and of water with Al–CH₃, with zero-point terms added, r²SCAN+rVV10 was off by 0.27 eV on average (31% of their mean size), and too low in 2. On the same structures the error was 0.26 eV (30%) in HSE06-D3(BJ), 0.28 eV (33%) in rev-vdW-DF2, 0.48 eV (56%) in RPBE. Of 5 differences over 0.3 eV between those cases, r²SCAN+rVV10 had the right sign in 3, and was off by 0.45 eV (55%) on average. One reference was measured in supercritical CO₂, and one is our slope through two measured rates. No barrier of a metal precursor, or on a nitride, was checked. As a rough test of energies, one molecule's ligand exchanges in r²SCAN+rVV10 released this share of a whole cycle's measured heat, which includes the film's condensation: 72% for Al₂O₃. RPBE has no dispersion term, so can put a state that dispersion binds, as it does a large adsorbed molecule, far too high. The methods' agreement is therefore also counted without it."], "members": [{"member": "Cp", "note": "Its own record lists a doubt.", "r²SCAN+rVV10": 1.77, "HSE06-D3(BJ)": 1.74, "rev-vdW-DF2": 1.74, "RPBE": 1.75, "ωB97M-V": 1.9}, {"member": "acac", "note": "Its own record lists a doubt.", "r²SCAN+rVV10": 2.62, "HSE06-D3(BJ)": 2.51, "rev-vdW-DF2": 2.2, "RPBE": 1.18, "ωB97M-V": 2.69}, {"member": "iPr-amd", "note": "Its own record lists a doubt. Its path was built on a form of the surface that lies above the prepared one, by 0.19 eV in r²SCAN+rVV10. Its path starts with a bond already parted, so its barrier may be only a later part's. Its largest rise ends at a product far above its lowest.", "r²SCAN+rVV10": 2.69, "HSE06-D3(BJ)": 2.57, "rev-vdW-DF2": 2.4, "RPBE": 0.82, "ωB97M-V": 2.79}], "agreement": {"margin": 0.03, "all methods but RPBE": {"on_each_member's_sign": {"agree": 3, "disagree": 0}, "on_each_pair's_order": {"agree": 3, "disagree": 0}}, "all methods": {"on_each_member's_sign": {"agree": 3, "disagree": 0}, "on_each_pair's_order": {"agree": 0, "disagree": 3}}, "HSE06-D3(BJ) against r²SCAN+rVV10": {"on_each_member's_sign": {"agree": 3, "disagree": 0}, "on_each_pair's_order": {"agree": 3, "disagree": 0}, "mean_difference": -0.0867, "mean_absolute_difference_as_percent_of_the_mean_size": 3.7, "mean_absolute_difference_in_changes_between_members_as_percent_of_their_mean_size": 9.8}, "rev-vdW-DF2 against r²SCAN+rVV10": {"on_each_member's_sign": {"agree": 3, "disagree": 0}, "on_each_pair's_order": {"agree": 3, "disagree": 0}, "mean_difference": -0.247, "mean_absolute_difference_as_percent_of_the_mean_size": 10.5, "mean_absolute_difference_in_changes_between_members_as_percent_of_their_mean_size": 42.4}, "ωB97M-V against r²SCAN+rVV10": {"on_each_member's_sign": {"agree": 3, "disagree": 0}, "on_each_pair's_order": {"agree": 3, "disagree": 0}, "mean_difference": 0.1, "mean_absolute_difference_as_percent_of_the_mean_size": 4.2, "mean_absolute_difference_in_changes_between_members_as_percent_of_their_mean_size": 6.5}, "RPBE against r²SCAN+rVV10": {"on_each_member's_sign": {"agree": 3, "disagree": 0}, "on_each_pair's_order": {"agree": 0, "disagree": 3}, "mean_difference": -1.11, "mean_absolute_difference_as_percent_of_the_mean_size": 47.0, "mean_absolute_difference_in_changes_between_members_as_percent_of_their_mean_size": 201.1}}}, {"quantity": "the saddle's energy from the gas, in eV", "methods_and_checks": ["Plane-wave PAW DFT on slabs in the DFT code, with no zero-point terms. A learned potential proposed the structures, r²SCAN+rVV10 converged them, and any other method is a single point on those. This sort of step missed our check against measurements. Against 4 measured apparent activation energies, of silanes with silica's OH and of water with Al–CH₃, with zero-point terms added, r²SCAN+rVV10 was off by 0.27 eV on average (31% of their mean size), and too low in 2. On the same structures the error was 0.26 eV (30%) in HSE06-D3(BJ), 0.28 eV (33%) in rev-vdW-DF2, 0.48 eV (56%) in RPBE. Of 5 differences over 0.3 eV between those cases, r²SCAN+rVV10 had the right sign in 3, and was off by 0.45 eV (55%) on average. One reference was measured in supercritical CO₂, and one is our slope through two measured rates. No barrier of a metal precursor, or on a nitride, was checked. As a rough test of energies, one molecule's ligand exchanges in r²SCAN+rVV10 released this share of a whole cycle's measured heat, which includes the film's condensation: 72% for Al₂O₃. RPBE has no dispersion term, so can put a state that dispersion binds, as it does a large adsorbed molecule, far too high. The methods' agreement is therefore also counted without it."], "members": [{"member": "Cp", "note": "Its own record lists a doubt.", "r²SCAN+rVV10": 0.34, "HSE06-D3(BJ)": 0.52, "rev-vdW-DF2": 0.69, "RPBE": 1.39, "ωB97M-V": 0.68}, {"member": "acac", "note": "Its own record lists a doubt.", "r²SCAN+rVV10": -0.06, "HSE06-D3(BJ)": 0.26, "rev-vdW-DF2": -0.66, "RPBE": 0.25, "ωB97M-V": 0.38}, {"member": "iPr-amd", "note": "Its own record lists a doubt. Its path was built on a form of the surface that lies above the prepared one, by 0.19 eV in r²SCAN+rVV10. Its path starts with a bond already parted, so its barrier may be only a later part's. Its largest rise ends at a product far above its lowest.", "r²SCAN+rVV10": -0.42, "HSE06-D3(BJ)": -0.03, "rev-vdW-DF2": -0.97, "RPBE": -0.23, "ωB97M-V": 0.03}], "agreement": {"margin": 0.03, "all methods but RPBE": {"on_each_member's_sign": {"agree": 1, "disagree": 1, "too_close_to_tell": 1}, "on_each_pair's_order": {"agree": 3, "disagree": 0}}, "all methods": {"on_each_member's_sign": {"agree": 1, "disagree": 1, "too_close_to_tell": 1}, "on_each_pair's_order": {"agree": 3, "disagree": 0}}, "HSE06-D3(BJ) against r²SCAN+rVV10": {"on_each_member's_sign": {"agree": 1, "disagree": 1, "too_close_to_tell": 1}, "on_each_pair's_order": {"agree": 3, "disagree": 0}, "mean_difference": 0.297, "mean_absolute_difference_as_percent_of_the_mean_size": 108.5, "mean_absolute_difference_in_changes_between_members_as_percent_of_their_mean_size": 27.6}, "rev-vdW-DF2 against r²SCAN+rVV10": {"on_each_member's_sign": {"agree": 3, "disagree": 0}, "on_each_pair's_order": {"agree": 3, "disagree": 0}, "mean_difference": -0.267, "mean_absolute_difference_as_percent_of_the_mean_size": 182.9, "mean_absolute_difference_in_changes_between_members_as_percent_of_their_mean_size": 125.0}, "ωB97M-V against r²SCAN+rVV10": {"on_each_member's_sign": {"agree": 1, "disagree": 1, "too_close_to_tell": 1}, "on_each_pair's_order": {"agree": 3, "disagree": 0}, "mean_difference": 0.41, "mean_absolute_difference_as_percent_of_the_mean_size": 150.0, "mean_absolute_difference_in_changes_between_members_as_percent_of_their_mean_size": 14.5}, "RPBE against r²SCAN+rVV10": {"on_each_member's_sign": {"agree": 2, "disagree": 1}, "on_each_pair's_order": {"agree": 3, "disagree": 0}, "mean_difference": 0.517, "mean_absolute_difference_as_percent_of_the_mean_size": 189.0, "mean_absolute_difference_in_changes_between_members_as_percent_of_their_mean_size": 113.2}}}, {"quantity": "the adsorption energy, in eV", "methods_and_checks": ["Plane-wave PAW DFT on slabs in the DFT code, with no zero-point terms. A learned potential proposed the structures, r²SCAN+rVV10 converged them, and any other method is a single point on those. This sort of step missed our check against measurements. Against 4 measured apparent activation energies, of silanes with silica's OH and of water with Al–CH₃, with zero-point terms added, r²SCAN+rVV10 was off by 0.27 eV on average (31% of their mean size), and too low in 2. On the same structures the error was 0.26 eV (30%) in HSE06-D3(BJ), 0.28 eV (33%) in rev-vdW-DF2, 0.48 eV (56%) in RPBE. Of 5 differences over 0.3 eV between those cases, r²SCAN+rVV10 had the right sign in 3, and was off by 0.45 eV (55%) on average. One reference was measured in supercritical CO₂, and one is our slope through two measured rates. No barrier of a metal precursor, or on a nitride, was checked. As a rough test of energies, one molecule's ligand exchanges in r²SCAN+rVV10 released this share of a whole cycle's measured heat, which includes the film's condensation: 72% for Al₂O₃. RPBE has no dispersion term, so can put a state that dispersion binds, as it does a large adsorbed molecule, far too high. The methods' agreement is therefore also counted without it."], "members": [{"member": "Cp", "note": "Its own record lists a doubt.", "r²SCAN+rVV10": -1.26, "HSE06-D3(BJ)": -1.18, "rev-vdW-DF2": -1.05, "RPBE": -0.37, "ωB97M-V": -1.22}, {"member": "acac", "note": "Its own record lists a doubt.", "r²SCAN+rVV10": -1.34, "HSE06-D3(BJ)": -0.94, "rev-vdW-DF2": -1.9, "RPBE": -0.93, "ωB97M-V": -0.99}, {"member": "iPr-amd", "note": "Its own record lists a doubt. Its path was built on a form of the surface that lies above the prepared one, by 0.19 eV in r²SCAN+rVV10. Its path starts with a bond already parted, so its barrier may be only a later part's. Its largest rise ends at a product far above its lowest.", "r²SCAN+rVV10": -1.36, "HSE06-D3(BJ)": -0.98, "rev-vdW-DF2": -1.79, "RPBE": -0.79, "ωB97M-V": -1.11}], "agreement": {"margin": 0.03, "all methods but RPBE": {"on_each_member's_sign": {"agree": 3, "disagree": 0}, "on_each_pair's_order": {"agree": 0, "disagree": 3}}, "all methods": {"on_each_member's_sign": {"agree": 3, "disagree": 0}, "on_each_pair's_order": {"agree": 0, "disagree": 3}}, "HSE06-D3(BJ) against r²SCAN+rVV10": {"on_each_member's_sign": {"agree": 3, "disagree": 0}, "on_each_pair's_order": {"agree": 0, "disagree": 2, "too_close_to_tell": 1}, "mean_difference": 0.287, "mean_absolute_difference_as_percent_of_the_mean_size": 21.7, "mean_absolute_difference_in_changes_between_members_as_percent_of_their_mean_size": 320.0}, "rev-vdW-DF2 against r²SCAN+rVV10": {"on_each_member's_sign": {"agree": 3, "disagree": 0}, "on_each_pair's_order": {"agree": 2, "disagree": 0, "too_close_to_tell": 1}, "mean_difference": -0.26, "mean_absolute_difference_as_percent_of_the_mean_size": 30.3, "mean_absolute_difference_in_changes_between_members_as_percent_of_their_mean_size": 770.0}, "ωB97M-V against r²SCAN+rVV10": {"on_each_member's_sign": {"agree": 3, "disagree": 0}, "on_each_pair's_order": {"agree": 0, "disagree": 2, "too_close_to_tell": 1}, "mean_difference": 0.213, "mean_absolute_difference_as_percent_of_the_mean_size": 16.2, "mean_absolute_difference_in_changes_between_members_as_percent_of_their_mean_size": 310.0}, "RPBE against r²SCAN+rVV10": {"on_each_member's_sign": {"agree": 3, "disagree": 0}, "on_each_pair's_order": {"agree": 2, "disagree": 0, "too_close_to_tell": 1}, "mean_difference": 0.623, "mean_absolute_difference_as_percent_of_the_mean_size": 47.2, "mean_absolute_difference_in_changes_between_members_as_percent_of_their_mean_size": 480.0}}}, {"quantity": "the reaction energy, in eV"}]}